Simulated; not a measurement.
{"formula": "TiSnO4", "space_group": "Cmmm", "property": "Seebeck coefficient against doping and temperature", "of": {"carriers": "electrons"}, "method": {"name": "Boltzmann equation at a constant relaxation time, on r²SCAN's bands with spin–orbit coupling", "program": "Our DFT code and BoltzTraP2 26.3.1"}, "notes": ["BoltzTraP2 interpolated the bands from 141 k-points that symmetry leaves distinct, and misses further points near the edges by about 1 meV.", "Each mass is that of one parabolic band with as many electrons and the same conductivity or Seebeck coefficient.", "The values without an axis are for grains of all orientations side by side.", "While one sign of carrier conducts, the coefficient depends on how the relaxation time changes with energy, and not on its length. The second set of values has scattering in proportion to the density of states, which in doped crystals missed measurements by more, nearly always falling short, and sometimes had the wrong sign.", "The highest power factor is sought among the dopings of 10¹⁷ to 10²¹ per cm³ that give the coefficient the carriers' own sign, and leave the Fermi level within 0.5 eV of the gap.", "Doping only moves the Fermi level in the static crystal's bands, which is crude at 10²¹ per cm³. Phonon drag and polarons are left out, and whether the crystal can be so doped or so heated isn't calculated.", "The remaining notes are on the crystal's structure and ground state.", "The gap in r²SCAN is typically 20 to 30% too narrow, by our tests."], "caution": "Some of these results are doubtful; see the notes after them.", "structure": {"cell": {"a": 6.619, "b": 6.643, "c": 3.071}, "sites": [["Ti", "2a", 0, 0, 0], ["Sn", "2c", 0.5, 0, 0.5], ["O", "4g", 0.2969, 0, 0], ["O", "4j", 0, 0.1871, 0.5]], "relaxed_in": "r²SCAN", "starting_structure": "a calculated one from the Materials Project"}, "values": {"net_doping_per_cm3": [1e+18, 1e+19, 1e+20, 1e+21], "seebeck_coefficient_microvolt_per_K": {"300 K": [-455, -262, -100, -29], "600 K": [-552, -355, -173, -62], "900 K": [-616, -418, -230, -96]}, "seebeck_coefficient_with_scattering_by_density_of_states_microvolt_per_K": {"300 K": [-399, -208, -58, 9], "600 K": [-488, -292, -112, 9], "900 K": [-543, -345, -156, -6]}, "seebeck_coefficient_by_axis_microvolt_per_K": {"a": {"300 K": [-450, -256, -93, -11], "600 K": [-539, -342, -157, -26], "900 K": [-591, -394, -203, -49]}, "b": {"300 K": [-456, -262, -101, -30], "600 K": [-553, -356, -174, -59], "900 K": [-615, -418, -229, -88]}, "c": {"300 K": [-459, -266, -105, -36], "600 K": [-561, -364, -183, -78], "900 K": [-632, -434, -247, -117]}}, "conductivity_over_relaxation_time_1e18_per_ohm_m_s": {"300 K": [0.035, 0.35, 3.2, 19], "600 K": [0.031, 0.31, 2.9, 18], "900 K": [0.026, 0.26, 2.4, 16]}, "conductivity_over_relaxation_time_by_axis_1e18_per_ohm_m_s": {"a": {"300 K": [0.035, 0.34, 3.0, 12], "600 K": [0.028, 0.28, 2.5, 11], "900 K": [0.022, 0.22, 2.0, 9.6]}, "b": {"300 K": [0.03, 0.29, 2.7, 17], "600 K": [0.026, 0.26, 2.4, 16], "900 K": [0.022, 0.22, 2.1, 14]}, "c": {"300 K": [0.042, 0.41, 3.9, 29], "600 K": [0.038, 0.38, 3.6, 27], "900 K": [0.034, 0.34, 3.3, 25]}}, "fermi_level_above_the_conduction_band_bottom_eV": {"300 K": [-0.07, -0.01, 0.09, 0.34], "600 K": [-0.2, -0.08, 0.06, 0.32], "900 K": [-0.36, -0.19, 0.01, 0.29]}, "conductivity_mass_in_electron_masses": {"300 K": [0.8, 0.81, 0.89, 1.5], "600 K": [0.91, 0.92, 0.98, 1.6], "900 K": [1.1, 1.1, 1.2, 1.7]}, "seebeck_mass_in_electron_masses": {"300 K": [0.74, 0.75, 0.78, 0.97], "600 K": [0.79, 0.79, 0.82, 1.0], "900 K": [0.86, 0.86, 0.89, 1.1]}, "highest_power_factor_over_relaxation_time_1e10_W_per_m_K2_s": {"300 K": 3.3, "600 K": 8.8, "900 K": 16}, "doping_at_that_power_factor_per_cm3": {"300 K": 5e+19, "600 K": 2e+20, "900 K": 4e+20}, "seebeck_coefficient_at_that_power_factor_microvolt_per_K": {"300 K": -139, "600 K": -140, "900 K": -138}, "gap_of_these_bands_eV": 2.21}, "ground_state": {"method": "r²SCAN", "program": "our DFT code", "energy_above_hull_meV_per_atom": 25, "magnetic_order": "none"}, "repeats": [{"of": "Boltzmann transport at a constant relaxation time", "report": ["It rests on VASP's bands in r²SCAN, with spin–orbit coupling. Only the bands were repeated. Any amount by which they were moved apart is set by the first code's gaps, and is unchecked. The interpolation, the sums and what is assumed of the scattering are the same for both codes.", "The bands then have a gap of 2.19 eV.", "At the same dopings, the Seebeck coefficients in μV/K are −455, −261, −100 and −29 at 300 K; −551, −355, −173 and −61 at 600 K; −615, −418, −229 and −95 at 900 K.", "The doped conductivities over the relaxation time, in 10¹⁸/(Ω m s), are 0.036, 0.35, 3.2 and 19 at 300 K; 0.031, 0.31, 2.9 and 18 at 600 K; 0.026, 0.26, 2.5 and 16 at 900 K."], "run_times": {"this_calculation": ["BoltzTraP2, band interpolation and Boltzmann transport (6 atoms, 7 bands, 141 irreducible k-points): 6 s on 4 vCPUs (AMD EPYC).", "BoltzTraP2, band interpolation and search for valleys (6 atoms, 7 bands, 141 irreducible k-points): 3 s on 4 vCPUs (AMD EPYC)."]}}], "notes_on_the_results": {"notes": ["The bands have a gap of 2.21 eV, against a gap of 2.21 eV without spin–orbit coupling.", "Within 0.3 eV of their bottom, the conduction bands have minima at Γ (one valley)."], "on_the_method": {"known_error": "In our only tests with gaps over 1 eV in r²SCAN, on three oxides and TiCoSb, whose gaps reach 2.2 eV, it fell short of all 14 measured coefficients, typically by a third."}}, "run_times": {"this_property": ["Our DFT code, r²SCAN+SOC single point with band energies (6 atoms, 128 k-points, bands at 97 k-points): 7 s on 16 vCPUs (AMD EPYC).", "Our DFT code, r²SCAN+SOC single point with band energies, 2 runs (6 atoms, 128 k-points): 7 s (bands at 9 k-points) and 10 s (bands at 55 k-points) on 4 vCPUs (AMD EPYC).", "BoltzTraP2, band interpolation and Boltzmann transport (6 atoms, 7 bands, 141 irreducible k-points): 6 s on 4 vCPUs (AMD EPYC).", "BoltzTraP2, band interpolation and search for valleys (6 atoms, 7 bands, 141 irreducible k-points): 2 s on 4 vCPUs (AMD EPYC).", "Together these used 3.5 vCPU-minutes."]}}